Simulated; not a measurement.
{"formula": "La2NiZn5", "space_group": "Cmcm", "property": "relaxed structure and formation energy", "method": {"name": "r²SCAN", "program": "dft", "known_error": "On alloys and other crystals with few anions or none in our tests, it missed measured formation enthalpies by 0.05 eV per atom and volumes by 1.5% on average. Its competing phases and elements may have used any of our builds. Put on one zero, their energies agreed within 0.13 meV per atom in nine of ten, but about one magnetic run in fifty ended in another state."}, "notes": ["A learned potential took the relaxation's first steps, and DFT finished it. No distortion of lower symmetry was looked for, except any that an order of spins or orbitals brings, so the crystal may be unstable against one.", "The hull is built from a list of measured and predicted phases of these elements, in the same method. Most of those were relaxed by a learned potential and then loosely by DFT, which in a few left the potential's cell as it was.", "In our tests the cohesive energies of 22 transition metals missed by 0.4 eV per atom on average, and a compound carries its elements' errors in proportion.", "The states at the Fermi level are averaged over about 0.1 eV.", "A label such as La1 counts that element's sites, in the structure's order.", "The formation energy is relative to double hcp La, ferromagnetic fcc Ni and hcp Zn.", "Our list of phases has no other structure of this formula, so none was compared."], "values": {"formation_energy_eV_per_atom": -0.32, "energy_above_hull_meV_per_atom": 74, "cohesive_energy_eV_per_atom": 2.8, "band_gap_eV": 0.0, "states_at_fermi_level_per_eV_per_atom": 0.62, "unenhanced_sommerfeld_coefficient_mJ_per_K2_per_mol_of_atoms": 1.46, "density_g_per_cm3": 6.97, "volume_Å3_per_atom": 19.75, "magnetic_order": "none", "dimensions_of_bonding": 3, "is_polar": false, "nearest_neighbours_Å": {"Ni–Zn": 2.47, "Zn–Zn": 2.49, "La–Ni": 3.04, "La–Zn": 3.09}, "neighbours": {"La1": "10 Zn (2 at 3.19, 4 at 3.26 and 4 at 3.48 Å), 4 Ni at 3.27 Å and 2 La at 3.82 Å", "La2": "2 Ni at 3.04 Å, 13 Zn at 3.09 to 3.51 Å and 2 La at 3.82 Å", "Ni": "3 Zn (1 at 2.47 and 2 at 2.56 Å) and 6 La (2 at 3.04 and 4 at 3.27 Å)", "Zn1": "1 Ni at 2.47 Å, 6 Zn (2 at 2.57 and 4 at 2.93 Å) and 5 La (1 at 3.47 and 4 at 3.48 Å)", "Zn2": "6 Zn at 2.49 to 2.93 Å and 4 La (2 at 3.18, 1 at 3.19 and 1 at 3.26 Å)", "Zn3": "4 Zn (2 at 2.53, 1 at 2.57 and 1 at 2.75 Å), 1 Ni at 2.56 Å and 5 La (2 at 3.09, 2 at 3.26 and 1 at 3.51 Å)"}, "lowest_mixture_of_other_formulas": [{"formula": "LaNiZn2", "space_group": "Cmcm", "share_of_atoms": 0.5, "formation_energy_eV_per_atom": -0.406, "structure_is_by_analogy": true}, {"formula": "LaZn4", "space_group": "Cmcm", "share_of_atoms": 0.312, "formation_energy_eV_per_atom": -0.372, "structure_is_from": "the Materials Project"}, {"formula": "LaZn2", "space_group": "Imma", "share_of_atoms": 0.188, "formation_energy_eV_per_atom": -0.4, "structure_is_from": "the Materials Project"}], "energy_above_that_mixture_meV_per_atom": 74}, "structure": {"cell": {"a": 4.347, "b": 16.143, "c": 9.005}, "sites": [["La", "4a", 0, 0, 0], ["La", "4c", 0, 0.1911, 0.25], ["Ni", "4c", 0, 0.5595, 0.25], ["Zn", "4c", 0, 0.4063, 0.25], ["Zn", "8f", 0, 0.1878, 0.6115], ["Zn", "8f", 0, 0.3497, 0.5167]], "relaxed_in": "r²SCAN", "before_relaxation": {"source": "a calculated one from the Alexandria database", "space_group": "Cmcm", "cell": {"a": 4.394, "b": 16.22, "c": 9.102}, "sites": [["La", "4a", 0, 0, 0], ["La", "4c", 0, 0.1914, 0.25], ["Ni", "4c", 0, 0.5606, 0.25], ["Zn", "4c", 0, 0.4072, 0.25], ["Zn", "8f", 0, 0.1886, 0.6104], ["Zn", "8f", 0, 0.3505, 0.5186]]}}, "notes_on_the_results": {"notes": ["No lower state came from starting with parallel or opposed spins."]}, "run_times": {"relaxation_and_ground_state": ["The learned potential PET-OMat, first guess at the structure, which DFT may not use (16 atoms): 12 s on 4 vCPUs (AMD EPYC).", "r²SCAN single point, 3 runs (16 atoms): from 23 s (120 k-points, light settings) to 52 s (48 k-points, spin-polarised) on 4 vCPUs (Intel Xeon), summing to 1.8 min.", "r²SCAN single point, 9 runs: from 8 s (16 atoms, 120 k-points, spin-polarised, light settings) to 55 s (32 atoms, 72 k-points, spin-polarised, light settings) on 16 vCPUs, summing to 3.5 min.", "r²SCAN relaxation (16 atoms, 144 k-points, 5 steps): 21 s on 16 vCPUs (Intel Xeon).", "r²SCAN single point with band energies (16 atoms, 160 k-points, bands at 133 k-points): 37 s on 16 vCPUs (Intel Xeon).", "Together these used 80 vCPU-minutes."]}}